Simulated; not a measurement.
{"material": "amorphous Hf₅₁Ta₄₉ oxide", "nominal_atomic_percent": {"Hf": 15.72, "O": 69.18, "Ta": 15.1}, "how_its_cells_were_made": "The learned potential PET-MAD-S 1.6 cooled 6 melts of about 102 atoms (starting temperature 4500 K) at 98 to 99 K/ps, with its pressure corrected to DFT's, to 45% of their starting temperature, and then to 300 K in a few ps. VASP, in r²SCAN+rVV10 without spin, then relaxed each glass's atoms and volume at 0 K. Springs kept the hot anions from pairing. So fast a quench leaves more disorder than a real glass has, and the composition may really crystallise or unmix.", "cell": "Number 3 of 6. One cell's values scatter about the glass's.", "atoms_in_the_cell": {"Hf": 16, "O": 72, "Ta": 16}, "structure": {"method": "A learned potential's quench, last relaxed in r²SCAN+rVV10 by our DFT code.", "cubic_cell_side_angstrom": 10.89, "positions_angstrom": {"Hf": [[4.04, 1.41, 5.59], [2.11, 6.26, 7.69], [5.07, 3.91, 8.11], [1.11, 2.88, 5.61], [10.66, 1.5, 10.7], [7.96, 4.3, 9.71], [5.48, 9.44, 4.57], [10.0, 0.62, 7.17], [2.82, 9.35, 6.81], [7.93, 5.29, 6.52], [0.06, 3.94, 8.51], [5.49, 6.24, 0.15], [6.34, 0.58, 7.6], [0.5, 9.16, 1.25], [7.16, 2.21, 5.04], [3.78, 8.95, 10.18]], "O": [[0.52, 6.71, 4.52], [5.57, 2.38, 6.76], [5.72, 4.59, 9.9], [6.9, 9.62, 7.86], [1.89, 6.43, 2.41], [8.69, 7.4, 7.34], [8.36, 8.61, 9.92], [7.52, 6.38, 9.85], [9.62, 6.75, 2.47], [3.07, 10.81, 9.93], [9.61, 4.0, 2.85], [1.41, 2.35, 1.02], [2.84, 7.22, 6.0], [4.93, 10.16, 2.74], [4.51, 1.84, 1.02], [8.34, 3.67, 5.49], [9.28, 9.1, 1.43], [5.44, 7.81, 9.5], [9.44, 1.27, 1.4], [1.35, 9.1, 5.27], [1.24, 5.51, 9.44], [0.6, 10.61, 0.1], [1.58, 10.83, 7.55], [1.21, 2.27, 9.25], [9.81, 0.69, 9.08], [6.34, 6.57, 7.22], [2.69, 2.32, 6.74], [0.58, 4.93, 1.16], [7.29, 3.01, 0.53], [7.44, 5.66, 3.28], [8.59, 5.31, 0.63], [4.17, 0.18, 7.46], [8.93, 6.48, 5.12], [10.81, 10.55, 2.92], [2.9, 8.18, 8.5], [9.85, 9.62, 6.69], [3.85, 5.66, 4.34], [4.02, 5.47, 7.32], [8.06, 1.16, 6.75], [4.68, 8.07, 1.01], [2.46, 0.23, 2.35], [0.4, 0.9, 5.25], [3.37, 10.46, 5.0], [8.37, 0.94, 4.02], [1.28, 4.6, 6.93], [10.57, 2.62, 7.01], [6.84, 3.06, 3.13], [6.48, 7.61, 4.75], [7.14, 7.58, 1.46], [3.47, 3.79, 2.63], [1.75, 8.92, 2.92], [7.19, 0.23, 1.39], [9.29, 4.99, 8.14], [4.11, 8.01, 4.04], [5.95, 5.01, 5.34], [5.66, 5.04, 1.77], [3.97, 2.55, 9.03], [7.07, 3.99, 7.92], [9.41, 8.74, 4.29], [5.93, 0.33, 5.43], [5.45, 10.3, 10.8], [2.13, 8.2, 0.27], [7.26, 9.39, 3.19], [0.95, 4.12, 4.08], [4.82, 8.63, 6.4], [2.42, 1.82, 4.14], [6.52, 1.49, 9.38], [4.97, 2.65, 4.37], [10.74, 7.36, 0.18], [9.72, 3.28, 10.03], [3.49, 5.9, 10.87], [0.55, 7.36, 7.21]], "Ta": [[0.13, 5.38, 2.98], [7.93, 4.27, 2.16], [8.91, 10.82, 2.58], [7.18, 7.91, 8.47], [6.01, 9.38, 1.51], [2.27, 7.47, 4.02], [5.04, 4.39, 3.5], [4.87, 6.68, 5.79], [1.68, 6.25, 0.31], [2.85, 2.06, 2.04], [8.13, 7.52, 3.59], [8.82, 7.35, 0.36], [10.11, 7.92, 6.02], [1.53, 10.74, 4.04], [2.68, 1.19, 8.64], [6.19, 1.45, 0.3]]}}, "density": {"method": "The volume that VASP's r²SCAN+rVV10 gave after the learned potential's quench.", "known_error": "It was 4% from the measured density (root mean square) in 45 oxide glasses and dense films.", "g_per_cm3": 8.88}, "thermal_conductivity": {"method": "Calculated by the harmonic theory of Allen and Feldman, in r²SCAN+rVV10 without spin, by our plane-wave PAW DFT code. That relaxed the cell's atoms again at its volume, to 0.003 eV/Å, and found its force constants by perturbation theory, at 500 eV and Γ. They were interpolated to 4×4×4 wavevectors, with the long-ranged forces of the Born charges. A mode's diffusivity sums its couplings to the others by the heat flux, and we gave that sum's delta function a Gaussian's standard deviation of 1.1 meV, which is four spacings of the lower half of the modes. The modes have Bose–Einstein statistics, and the structure is frozen at every temperature. Anharmonicity, the long free paths of sound waves, any electrons' heat and a film's interfaces are left out.", "known_error": "It usually reads low, and it failed its check on films. For about 55 bulk oxide glasses at room temperature, it gave a median 0.8 of the measured value, and 0.65 to 1.1 for eight in ten. About a quarter of those were measured as diffusivities, which we multiplied by our own heat capacities. For 19 oxide and nitride films the median was 0.8 too, but that range was 0.5 to 1.6, and it predicted the changes between one laboratory's films no better than assuming none. In–Zn and In–Ga–Zn oxides read 0.45 to 0.75, and no oxide of Hf or Zr could be checked. Other temperatures are nearly unchecked, and the cold values can be much lower still, as Si₃N₄'s was at 100 K.", "at_300_k_w_per_m_k": 0.798, "along_x_y_and_z_at_300_k_w_per_m_k": [0.834, 0.766, 0.793], "by_temperature_w_per_m_k": {"100 K": 0.391, "150 K": 0.537, "200 K": 0.65, "250 K": 0.735, "300 K": 0.798, "400 K": 0.879, "500 K": 0.926, "600 K": 0.955}}, "dielectric_response": {"method": "Perturbation theory in r²SCAN+rVV10 by our DFT code, on a shifted 2×2×2 mesh, with the ions' part from the harmonic modes at Γ. One soft mode can dominate that part in a cell.", "known_error": "These weren't themselves checked against measurements. In 356 oxide cells both constants were a median 2% above those of a method in VASP, whose static constant erred by about 25% against measured oxides. That one was 1.6 to 1.8 times too high for five of nine films with much La or Zr, and only 0.4 to 0.6 of the four highest measured constants, those of Nb₂O₅, SrTa₂O₆, LaLuO₃ and a bismuth borate.", "electronic_dielectric_constant": 4.57, "static_dielectric_constant": 20.5, "mean_born_charges_e": {"Hf": 5.27, "O": -2.52, "Ta": 6.06}}, "run_times": ["r²SCAN+rVV10 relaxation, perturbation theory with a field and Allen–Feldman sums in our DFT code (104 atoms): 916 s on 16 vCPUs (AMD EPYC)."]}